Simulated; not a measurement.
{"series": "Dopants on 6.25% of the Ga sites of GaAs (1.4×10²¹ cm⁻³)", "what_changes": "the dopant", "about": "These values are gathered from the members' own records, and the series may have further members that aren't given here. A pair of members is compared in the methods that have both. The methods disagree on it if two put it in opposite orders, each by more than any stated margin, and it's otherwise too close to tell if one is within that margin. Signs are counted likewise. A percentage is null where the mean size is within the margin. Agreement between methods doesn't show that they're right.", "quantities": [{"quantity": "free electrons for each dopant, with holes negative", "methods_and_checks": ["Plane-wave PAW calculations in VASP 6.6.1 (our patched build) of ordered supercells with the undoped lattice, on r²SCAN's structures (with rVV10 in a layered host), with no spin–orbit coupling. Our own script unfolds their bands onto the host's."], "agreement": {"margin": 0.15, "all methods": {"on_each_pair's_order": {"agree": 81, "disagree": 0, "too_close_to_tell": 39}}, "r²SCAN against HSE06": {"on_each_pair's_order": {"agree": 81, "disagree": 0, "too_close_to_tell": 39}, "mean_difference": 0.0, "mean_absolute_difference_as_percent_of_the_mean_size": 0.0}, "TASK against HSE06": {"on_each_pair's_order": {"agree": 81, "disagree": 0, "too_close_to_tell": 39}, "mean_difference": 0.0, "mean_absolute_difference_as_percent_of_the_mean_size": 0.0}, "LAK against HSE06": {"on_each_pair's_order": {"agree": 81, "disagree": 0, "too_close_to_tell": 39}, "mean_difference": 0.0, "mean_absolute_difference_as_percent_of_the_mean_size": 0.0}}}, {"quantity": "the change in the gap between the host's band edges, at the undoped lattice, in eV", "methods_and_checks": ["Plane-wave PAW calculations in VASP 6.6.1 (our patched build) of ordered supercells with the undoped lattice, on r²SCAN's structures (with rVV10 in a layered host), with no spin–orbit coupling. Our own script unfolds their bands onto the host's. None of these functionals has the carriers' dynamical screening, which narrows a real doped crystal's gap, and only the hybrid has part of their exchange. The gap's narrowing by carriers missed our check: for Si in β-Ga₂O₃ and Zn in GaAs, HSE06 gave only about 12% of that inferred from measurements, and the meta-GGAs about 5%. For 11 isovalent dopants in tetrahedral hosts and In₂O₃, HSE06's change of gap, with the lattice free, always had the measured sign, and a median error of 0.02 eV, or 18% (15 to 34% in the meta-GGAs). It missed our check on the differences between one host's dopants. The array's shape matters. For 147 dopants in two shapes of cell, scaled to one concentration, r²SCAN's change of gap differed by a median of 0.012 eV (28% of it), and for one in ten by over 0.04 eV, or more than its own size. The edges are the host's own, at Γ and at Γ, and each is the mean of any states that the dopant splits, at one k-point of the cell. Its own states, a split-off one or another valley may lie further into the gap."], "agreement": {"margin": 0.01, "all methods": {"on_each_pair's_order": {"agree": 111, "disagree": 1, "too_close_to_tell": 8}}, "r²SCAN against HSE06": {"on_each_pair's_order": {"agree": 112, "disagree": 1, "too_close_to_tell": 7}, "mean_difference": 0.0179, "mean_absolute_difference_as_percent_of_the_mean_size": 12.6}, "TASK against HSE06": {"on_each_pair's_order": {"agree": 113, "disagree": 1, "too_close_to_tell": 6}, "mean_difference": 0.00219, "mean_absolute_difference_as_percent_of_the_mean_size": 13.8}, "LAK against HSE06": {"on_each_pair's_order": {"agree": 112, "disagree": 1, "too_close_to_tell": 7}, "mean_difference": -0.0112, "mean_absolute_difference_as_percent_of_the_mean_size": 11.5}}}, {"quantity": "the change in the gap once the lattice is free, in eV", "methods_and_checks": ["Plane-wave PAW calculations in VASP 6.6.1 (our patched build) of ordered supercells with the undoped lattice, on r²SCAN's structures (with rVV10 in a layered host), with no spin–orbit coupling. Our own script unfolds their bands onto the host's. None of these functionals has the carriers' dynamical screening, which narrows a real doped crystal's gap, and only the hybrid has part of their exchange. The gap's narrowing by carriers missed our check: for Si in β-Ga₂O₃ and Zn in GaAs, HSE06 gave only about 12% of that inferred from measurements, and the meta-GGAs about 5%. For 11 isovalent dopants in tetrahedral hosts and In₂O₃, HSE06's change of gap, with the lattice free, always had the measured sign, and a median error of 0.02 eV, or 18% (15 to 34% in the meta-GGAs). It missed our check on the differences between one host's dopants. The array's shape matters. For 147 dopants in two shapes of cell, scaled to one concentration, r²SCAN's change of gap differed by a median of 0.012 eV (28% of it), and for one in ten by over 0.04 eV, or more than its own size. The edges are the host's own, at Γ and at Γ, and each is the mean of any states that the dopant splits, at one k-point of the cell. Its own states, a split-off one or another valley may lie further into the gap. To that is added the undoped host's change of gap, in r²SCAN, under the strain that would free the doped cell."], "agreement": {"margin": 0.01, "all methods": {"on_each_pair's_order": {"agree": 113, "disagree": 3, "too_close_to_tell": 4}}, "r²SCAN against HSE06": {"on_each_pair's_order": {"agree": 115, "disagree": 1, "too_close_to_tell": 4}, "mean_difference": 0.018, "mean_absolute_difference_as_percent_of_the_mean_size": 11.7}, "TASK against HSE06": {"on_each_pair's_order": {"agree": 114, "disagree": 2, "too_close_to_tell": 4}, "mean_difference": 0.00225, "mean_absolute_difference_as_percent_of_the_mean_size": 12.9}, "LAK against HSE06": {"on_each_pair's_order": {"agree": 115, "disagree": 2, "too_close_to_tell": 3}, "mean_difference": -0.0112, "mean_absolute_difference_as_percent_of_the_mean_size": 10.6}}}, {"quantity": "the Fermi level's depth into the valence band, in eV", "methods_and_checks": ["Plane-wave PAW calculations in VASP 6.6.1 (our patched build) of ordered supercells with the undoped lattice, on r²SCAN's structures (with rVV10 in a layered host), with no spin–orbit coupling. Our own script unfolds their bands onto the host's. The rise of the absorption edge, or of the Fermi level over the valence edge, missed our check: for 10 donors in oxides and GaN, HSE06's was always above the measured one, by a median of 0.24 eV, or 82%, and the meta-GGAs' by 0.23 to 0.29 eV. It had the right order in 39 of the 41 pairs of one lab's samples that differ by over 0.05 eV. Between two shapes of cell, for 120 donors and acceptors in r²SCAN, the dopant's effect on the Fermi level differed by a median of 0.006 eV (2% of its depth), and for one in ten by over 0.04 eV (9%). Its effect on the mass differed by under 4% of the mass for nine in ten."], "agreement": {"margin": 0.03, "all methods": {"on_each_pair's_order": {"agree": 7, "disagree": 0, "too_close_to_tell": 8}}, "r²SCAN against HSE06": {"on_each_pair's_order": {"agree": 7, "disagree": 0, "too_close_to_tell": 8}, "mean_difference": -0.013, "mean_absolute_difference_as_percent_of_the_mean_size": 4.1}, "TASK against HSE06": {"on_each_pair's_order": {"agree": 7, "disagree": 0, "too_close_to_tell": 8}, "mean_difference": -0.00167, "mean_absolute_difference_as_percent_of_the_mean_size": 0.6}, "LAK against HSE06": {"on_each_pair's_order": {"agree": 7, "disagree": 0, "too_close_to_tell": 8}, "mean_difference": -0.0202, "mean_absolute_difference_as_percent_of_the_mean_size": 6.4}}}, {"quantity": "the holes' optical mass, in free electron masses", "methods_and_checks": ["Plane-wave PAW calculations in VASP 6.6.1 (our patched build) of ordered supercells with the undoped lattice, on r²SCAN's structures (with rVV10 in a layered host), with no spin–orbit coupling. Our own script unfolds their bands onto the host's. The masses missed our check against measured plasma energies: for 10 pairs of host and dopant, HSE06's median error was 32%, and the meta-GGAs' 19 to 34%. In HSE06, Mo in In₂O₃ got no mass, and counts as a miss. P in Ge was within 1%, Sn in In₂O₃ about 10% too light, C in GaAs 45% too heavy, and Nb in SrTiO₃ 65% too light. Two labs' masses for Al in ZnO themselves differ by a factor of 1.8. Between two shapes of cell, for 120 donors and acceptors in r²SCAN, the dopant's effect on the Fermi level differed by a median of 0.006 eV (2% of its depth), and for one in ten by over 0.04 eV (9%). Its effect on the mass differed by under 4% of the mass for nine in ten."], "agreement": {"margin": 0.05, "all methods": {"on_each_pair's_order": {"agree": 5, "disagree": 0, "too_close_to_tell": 10}}, "r²SCAN against HSE06": {"on_each_pair's_order": {"agree": 5, "disagree": 0, "too_close_to_tell": 10}, "mean_difference": 0.0208, "mean_absolute_difference_as_percent_of_the_mean_size": 4.5}, "TASK against HSE06": {"on_each_pair's_order": {"agree": 5, "disagree": 0, "too_close_to_tell": 10}, "mean_difference": 0.0122, "mean_absolute_difference_as_percent_of_the_mean_size": 2.6}, "LAK against HSE06": {"on_each_pair's_order": {"agree": 5, "disagree": 0, "too_close_to_tell": 10}, "mean_difference": 0.0407, "mean_absolute_difference_as_percent_of_the_mean_size": 8.7}}}, {"quantity": "the holes' optical mass over that of the undoped host's rigid bands with as many, less one, in %", "methods_and_checks": ["Plane-wave PAW calculations in VASP 6.6.1 (our patched build) of ordered supercells with the undoped lattice, on r²SCAN's structures (with rVV10 in a layered host), with no spin–orbit coupling. Our own script unfolds their bands onto the host's. Between two shapes of cell, for 120 donors and acceptors in r²SCAN, the dopant's effect on the Fermi level differed by a median of 0.006 eV (2% of its depth), and for one in ten by over 0.04 eV (9%). Its effect on the mass differed by under 4% of the mass for nine in ten."], "agreement": {"margin": 8.0, "all methods": {"on_each_pair's_order": {"agree": 5, "disagree": 0, "too_close_to_tell": 10}}, "r²SCAN against HSE06": {"on_each_pair's_order": {"agree": 5, "disagree": 0, "too_close_to_tell": 10}, "mean_difference": 3.17, "mean_absolute_difference_as_percent_of_the_mean_size": 30.2}, "TASK against HSE06": {"on_each_pair's_order": {"agree": 5, "disagree": 0, "too_close_to_tell": 10}, "mean_difference": 3.5, "mean_absolute_difference_as_percent_of_the_mean_size": 33.3}, "LAK against HSE06": {"on_each_pair's_order": {"agree": 5, "disagree": 0, "too_close_to_tell": 10}, "mean_difference": 3.0, "mean_absolute_difference_as_percent_of_the_mean_size": 28.6}}}, {"quantity": "the rise of the vertical absorption edge with holes, at the undoped lattice, in eV", "methods_and_checks": ["Plane-wave PAW calculations in VASP 6.6.1 (our patched build) of ordered supercells with the undoped lattice, on r²SCAN's structures (with rVV10 in a layered host), with no spin–orbit coupling. Our own script unfolds their bands onto the host's. None of these functionals has the carriers' dynamical screening, which narrows a real doped crystal's gap, and only the hybrid has part of their exchange. The rise of the absorption edge, or of the Fermi level over the valence edge, missed our check: for 10 donors in oxides and GaN, HSE06's was always above the measured one, by a median of 0.24 eV, or 82%, and the meta-GGAs' by 0.23 to 0.29 eV. It had the right order in 39 of the 41 pairs of one lab's samples that differ by over 0.05 eV."], "agreement": {"margin": 0.03, "all methods": {"on_each_pair's_order": {"agree": 12, "disagree": 0, "too_close_to_tell": 3}}, "r²SCAN against HSE06": {"on_each_pair's_order": {"agree": 12, "disagree": 0, "too_close_to_tell": 3}, "mean_difference": 0.0132, "mean_absolute_difference_as_percent_of_the_mean_size": 2.5}, "TASK against HSE06": {"on_each_pair's_order": {"agree": 12, "disagree": 0, "too_close_to_tell": 3}, "mean_difference": 0.00317, "mean_absolute_difference_as_percent_of_the_mean_size": 3.2}, "LAK against HSE06": {"on_each_pair's_order": {"agree": 12, "disagree": 0, "too_close_to_tell": 3}, "mean_difference": -0.0473, "mean_absolute_difference_as_percent_of_the_mean_size": 8.2}}}, {"quantity": "the lattice's mean linear strain over the dopants' density, in Å³", "methods_and_checks": [{"for": ["Be", "B", "C", "Mg", "Al", "Ca", "Sc", "Cr", "Zn", "Y", "Zr", "Cd", "Hf", "Hg", "Tl", "Pb"], "about": "r²SCAN in VASP 6.6.1 (our patched build): the stress of an ordered supercell, relaxed at the undoped lattice, over the host's stiffness. Against measured lattices, for 17 dopants in Si, Ge, diamond, GaAs, GaSb and two oxides, the median error in the strain over the dopants' density was 0.25 Å³, or 9%, with every sign right, which passed our check. In those oxides, Nb's in SrTiO₃ was 1% too large, and Sn's in In₂O₃ 37% too small. It has no layered host."}, {"for": ["Si", "Ge", "Sn"], "about": "r²SCAN in VASP 6.6.1 (our patched build): the stress of an ordered supercell, relaxed at the undoped lattice, over the host's stiffness. Against measured lattices, for 17 dopants in Si, Ge, diamond, GaAs, GaSb and two oxides, the median error in the strain over the dopants' density was 0.25 Å³, or 9%, with every sign right, which passed our check. In those oxides, Nb's in SrTiO₃ was 1% too large, and Sn's in In₂O₃ 37% too small. It has no layered host. "}]}, {"quantity": "the scattering potential for holes, in eV Å³", "methods_and_checks": ["Plane-wave PAW calculations in VASP 6.6.1 (our patched build) of ordered supercells with the undoped lattice, on r²SCAN's structures (with rVV10 in a layered host), with no spin–orbit coupling. Our own script unfolds their bands onto the host's. The array folds host states near the valence edge onto each other, and the dopant's self-consistent potential mixes them. The scattering potential is the root-mean-square matrix element between those that first become nearly level, about 0.29 eV from the edge and 0.78 Å⁻¹ apart, times the cell's volume. Where a second band is nearly level at the same wavevector, the mean includes the element with it too, which may be zero by symmetry. In the Born approximation the rate of scattering between them goes as its square. It isn't a mobility, and says nothing of scattering between other states. It's left out where the dopant mixes them strongly with further levels. It hasn't been checked against measurements."], "agreement": {"margin": 10.0, "all methods": {"on_each_pair's_order": {"agree": 14, "disagree": 0, "too_close_to_tell": 1}}, "r²SCAN against HSE06": {"on_each_pair's_order": {"agree": 14, "disagree": 0, "too_close_to_tell": 1}, "mean_difference": 0.333, "mean_absolute_difference_as_percent_of_the_mean_size": 1.5}, "TASK against HSE06": {"on_each_pair's_order": {"agree": 14, "disagree": 0, "too_close_to_tell": 1}, "mean_difference": 5.67, "mean_absolute_difference_as_percent_of_the_mean_size": 8.2}, "LAK against HSE06": {"on_each_pair's_order": {"agree": 14, "disagree": 0, "too_close_to_tell": 1}, "mean_difference": 4.83, "mean_absolute_difference_as_percent_of_the_mean_size": 7.0}}}, {"quantity": "the gap between the cell's own filled and empty bands, at the undoped lattice, in eV", "methods_and_checks": ["Plane-wave PAW calculations in VASP 6.6.1 (our patched build) of ordered supercells with the undoped lattice, on r²SCAN's structures (with rVV10 in a layered host), with no spin–orbit coupling. Our own script unfolds their bands onto the host's. It's over the k-points that were run, and counts the dopant's own bands. It's negative where they overlap, and isn't given where the carriers are clearly free or a band is partly filled. "], "agreement": {"margin": 0.01, "all methods": {"on_each_pair's_order": {"agree": 15, "disagree": 0}}, "LAK against HSE06": {"on_each_pair's_order": {"agree": 15, "disagree": 0}, "mean_difference": 0.0633, "mean_absolute_difference_as_percent_of_the_mean_size": 6.3}, "r²SCAN against HSE06": {"on_each_pair's_order": {"agree": 10, "disagree": 0}, "mean_difference": -0.372, "mean_absolute_difference_as_percent_of_the_mean_size": 27.1}, "TASK against HSE06": {"on_each_pair's_order": {"agree": 10, "disagree": 0}, "mean_difference": 0.227, "mean_absolute_difference_as_percent_of_the_mean_size": 16.5}}}, {"quantity": "the scattering potential for electrons, in eV Å³", "methods_and_checks": ["Plane-wave PAW calculations in VASP 6.6.1 (our patched build) of ordered supercells with the undoped lattice, on r²SCAN's structures (with rVV10 in a layered host), with no spin–orbit coupling. Our own script unfolds their bands onto the host's. The array folds host states near the conduction edge onto each other, and the dopant's self-consistent potential mixes them. The scattering potential is the root-mean-square matrix element between those that first become nearly level, about 0.41 eV from the edge and 1.11 Å⁻¹ apart, times the cell's volume. Where a second band is nearly level at the same wavevector, the mean includes the element with it too, which may be zero by symmetry. In the Born approximation the rate of scattering between them goes as its square. It isn't a mobility, and says nothing of scattering between other states. It's left out where the dopant mixes them strongly with further levels. It hasn't been checked against measurements."], "agreement": {"margin": 10.0, "all methods": {"on_each_pair's_order": {"agree": 24, "disagree": 1, "too_close_to_tell": 11}}, "r²SCAN against HSE06": {"on_each_pair's_order": {"agree": 28, "disagree": 0, "too_close_to_tell": 8}, "mean_difference": -3.78, "mean_absolute_difference_as_percent_of_the_mean_size": 7.6}, "LAK against HSE06": {"on_each_pair's_order": {"agree": 27, "disagree": 0, "too_close_to_tell": 9}, "mean_difference": -3.56, "mean_absolute_difference_as_percent_of_the_mean_size": 9.2}, "TASK against HSE06": {"on_each_pair's_order": {"agree": 19, "disagree": 1, "too_close_to_tell": 8}, "mean_difference": 4.62, "mean_absolute_difference_as_percent_of_the_mean_size": 16.1}}}, {"quantity": "the Fermi level's depth into the conduction band, in eV", "methods_and_checks": ["Plane-wave PAW calculations in VASP 6.6.1 (our patched build) of ordered supercells with the undoped lattice, on r²SCAN's structures (with rVV10 in a layered host), with no spin–orbit coupling. Our own script unfolds their bands onto the host's. The rise of the absorption edge, or of the Fermi level over the valence edge, missed our check: for 10 donors in oxides and GaN, HSE06's was always above the measured one, by a median of 0.24 eV, or 82%, and the meta-GGAs' by 0.23 to 0.29 eV. It had the right order in 39 of the 41 pairs of one lab's samples that differ by over 0.05 eV. Between two shapes of cell, for 120 donors and acceptors in r²SCAN, the dopant's effect on the Fermi level differed by a median of 0.006 eV (2% of its depth), and for one in ten by over 0.04 eV (9%). Its effect on the mass differed by under 4% of the mass for nine in ten."], "agreement": {"margin": 0.03, "all methods": {"on_each_pair's_order": {"agree": 0, "disagree": 0, "too_close_to_tell": 1}}, "HSE06 against r²SCAN": {"on_each_pair's_order": {"agree": 1, "disagree": 0}, "mean_difference": -0.0165, "mean_absolute_difference_as_percent_of_the_mean_size": 2.0}, "TASK against r²SCAN": {"on_each_pair's_order": {"agree": 1, "disagree": 0}, "mean_difference": -0.0965, "mean_absolute_difference_as_percent_of_the_mean_size": 11.4}, "LAK against r²SCAN": {"on_each_pair's_order": {"agree": 0, "disagree": 0, "too_close_to_tell": 1}, "mean_difference": -0.167, "mean_absolute_difference_as_percent_of_the_mean_size": 19.8}}}, {"quantity": "the electrons' optical mass, in free electron masses", "methods_and_checks": ["Plane-wave PAW calculations in VASP 6.6.1 (our patched build) of ordered supercells with the undoped lattice, on r²SCAN's structures (with rVV10 in a layered host), with no spin–orbit coupling. Our own script unfolds their bands onto the host's. The masses missed our check against measured plasma energies: for 10 pairs of host and dopant, HSE06's median error was 32%, and the meta-GGAs' 19 to 34%. In HSE06, Mo in In₂O₃ got no mass, and counts as a miss. P in Ge was within 1%, Sn in In₂O₃ about 10% too light, C in GaAs 45% too heavy, and Nb in SrTiO₃ 65% too light. Two labs' masses for Al in ZnO themselves differ by a factor of 1.8. Between two shapes of cell, for 120 donors and acceptors in r²SCAN, the dopant's effect on the Fermi level differed by a median of 0.006 eV (2% of its depth), and for one in ten by over 0.04 eV (9%). Its effect on the mass differed by under 4% of the mass for nine in ten."], "agreement": {"margin": 0.02, "all methods": {"on_each_pair's_order": {"agree": 0, "disagree": 0, "too_close_to_tell": 1}}, "HSE06 against r²SCAN": {"on_each_pair's_order": {"agree": 0, "disagree": 0, "too_close_to_tell": 1}, "mean_difference": -0.0005, "mean_absolute_difference_as_percent_of_the_mean_size": 0.2}, "TASK against r²SCAN": {"on_each_pair's_order": {"agree": 0, "disagree": 0, "too_close_to_tell": 1}, "mean_difference": 0.008, "mean_absolute_difference_as_percent_of_the_mean_size": 3.4}, "LAK against r²SCAN": {"on_each_pair's_order": {"agree": 0, "disagree": 0, "too_close_to_tell": 1}, "mean_difference": 0.0155, "mean_absolute_difference_as_percent_of_the_mean_size": 6.6}}}, {"quantity": "the electrons' optical mass over that of the undoped host's rigid bands with as many, less one, in %", "methods_and_checks": ["Plane-wave PAW calculations in VASP 6.6.1 (our patched build) of ordered supercells with the undoped lattice, on r²SCAN's structures (with rVV10 in a layered host), with no spin–orbit coupling. Our own script unfolds their bands onto the host's. Between two shapes of cell, for 120 donors and acceptors in r²SCAN, the dopant's effect on the Fermi level differed by a median of 0.006 eV (2% of its depth), and for one in ten by over 0.04 eV (9%). Its effect on the mass differed by under 4% of the mass for nine in ten."], "agreement": {"margin": 8.0, "all methods": {"on_each_pair's_order": {"agree": 0, "disagree": 0, "too_close_to_tell": 1}}, "HSE06 against r²SCAN": {"on_each_pair's_order": {"agree": 0, "disagree": 0, "too_close_to_tell": 1}, "mean_difference": -1.0, "mean_absolute_difference_as_percent_of_the_mean_size": null}, "TASK against r²SCAN": {"on_each_pair's_order": {"agree": 0, "disagree": 0, "too_close_to_tell": 1}, "mean_difference": 1.0, "mean_absolute_difference_as_percent_of_the_mean_size": null}, "LAK against r²SCAN": {"on_each_pair's_order": {"agree": 0, "disagree": 0, "too_close_to_tell": 1}, "mean_difference": 0.5, "mean_absolute_difference_as_percent_of_the_mean_size": null}}}, {"quantity": "the rise of the vertical absorption edge with electrons, at the undoped lattice, in eV", "methods_and_checks": ["Plane-wave PAW calculations in VASP 6.6.1 (our patched build) of ordered supercells with the undoped lattice, on r²SCAN's structures (with rVV10 in a layered host), with no spin–orbit coupling. Our own script unfolds their bands onto the host's. None of these functionals has the carriers' dynamical screening, which narrows a real doped crystal's gap, and only the hybrid has part of their exchange. The rise of the absorption edge, or of the Fermi level over the valence edge, missed our check: for 10 donors in oxides and GaN, HSE06's was always above the measured one, by a median of 0.24 eV, or 82%, and the meta-GGAs' by 0.23 to 0.29 eV. It had the right order in 39 of the 41 pairs of one lab's samples that differ by over 0.05 eV."], "agreement": {"margin": 0.03, "all methods": {"on_each_pair's_order": {"agree": 0, "disagree": 0, "too_close_to_tell": 1}}, "HSE06 against r²SCAN": {"on_each_pair's_order": {"agree": 0, "disagree": 0, "too_close_to_tell": 1}, "mean_difference": -0.0505, "mean_absolute_difference_as_percent_of_the_mean_size": 6.0}, "TASK against r²SCAN": {"on_each_pair's_order": {"agree": 0, "disagree": 0, "too_close_to_tell": 1}, "mean_difference": -0.111, "mean_absolute_difference_as_percent_of_the_mean_size": 13.2}, "LAK against r²SCAN": {"on_each_pair's_order": {"agree": 0, "disagree": 0, "too_close_to_tell": 1}, "mean_difference": -0.195, "mean_absolute_difference_as_percent_of_the_mean_size": 23.1}}}]}